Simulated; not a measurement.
{"formula": "Ca2Ga3Si", "space_group": "Pmm2", "property": "optical response and colour of a metal", "method": {"name": "r²SCAN", "program": "dft", "known_error": "In our tests on 21 metals, its reflectance near 633 nm missed the measured one by 4 percentage points in the median, but by 19 to 28 in copper, TiN and AuAl₂, and in an earlier test by 38 in VN."}, "notes": ["The spectrum is that of independent particles, without local fields or spin–orbit coupling. The free electrons' damping isn't calculated, but taken as 0.1 eV. The transitions between bands are smeared by 0.1 eV, and their lifetimes, which would smooth peaks and dips, are left out.", "A reflectance is a flat surface's at normal incidence, and the colour is that of its mirror reflection in daylight. They and ε are means over polarisations. The film is free-standing and has that mean ε, and the sunlight is AM1.5G. The sphere is far smaller than the wavelength, and a value for a range is a mean over photon energy. The dip is the lowest clear local minimum from 390 to 750 nm, and its place is only rough.", "The lowest plasmon is taken as the first energy at which ε₁ rises through zero with an ε₂ under 2, or under 5 if that zero is sharp. The strongest peak of energy loss can lie far higher. Over 8 eV ε₁ often grazes zero, so the plasmon can be many eV wide, and another zero could have counted. Its energy hasn't been tested against measurement."], "values": {"unscreened_plasma_energy_of_free_electrons_eV": 3.53, "least_unscreened_plasma_energy_over_polarisations_eV": 3.28, "polarisation_of_plasmon_and_onset": "along b", "lowest_plasmon_eV": 13.6, "interband_onset_eV": 0.82, "reflectance_percent": {"450 nm": 46, "550 nm": 49, "633 nm": 42, "650 nm": 41}, "permittivity_at_633_nm": {"ε1": 21, "ε2": 15}, "dip_in_reflectance": {"wavelength_nm": 410, "reflectance_percent": 40}, "interband_ε2": {"0.5 eV": 9.6, "0.75 eV": 5.4, "1 eV": 6.9, "1.25 eV": 7.8, "1.5 eV": 5.2, "2 eV": 17, "3 eV": 12, "5 eV": 7.4}, "colour_CIELAB": {"L*": 75, "a*": -9, "b*": 1, "C*": 9}, "sunlight_absorbed_by_an_opaque_piece_percent": 56, "daylight_through_a_10_nm_film_percent": 18, "width_of_hyperbolic_range_eV": 0.0, "absorption_of_a_small_sphere_in_water_um2_per_um3": {"400 to 700 nm": 11, "700 to 1350 nm": 7.1}, "mean_interband_ε2_from_800_to_2500_nm": 6.7}, "structure": {"cell": {"a": 4.17, "b": 4.427, "c": 7.211}, "sites": [["Ca", "1a", 0, 0, 0], ["Ca", "1c", 0.5, 0, 0.4946], ["Ga", "1b", 0, 0.5, 0.3318], ["Ga", "1b", 0, 0.5, 0.6665], ["Ga", "1d", 0.5, 0.5, 0.8302], ["Si", "1d", 0.5, 0.5, 0.1612]], "relaxed_in": "r²SCAN", "starting_structure": "a calculated one from the Alexandria database"}, "ground_state": {"method": "r²SCAN", "program": "dft", "energy_above_hull_meV_per_atom": 1, "magnetic_order": "none"}, "notes_on_the_results": {"notes": ["The free electrons' plasma energy is 3.53 eV (3.5 along a, 3.8 along b and 3.3 along c). The plasmon is given for light polarised along b, where the crystal conducts best. That polarisation's ε₁ first rises through zero at 1.07 eV, but with an ε₂ of 6.8 that is too damped to count as a plasmon. The lowest zero that is sharp, or has little loss, is the plasmon at 13.60 eV.", "Up to 8 eV, the mean ε₂ of the transitions between bands has local peaks of 8.2 at 1.2 eV, 28 at 2.4 eV and 17 at 3.4 eV. For light polarised along b, the ε₂ of the transitions between bands first reaches 1 at 0.82 eV. A clear window, in which it stays under 1 just above the plasmon, is looked for only where the plasmon lies under 5 eV.", "At 633 nm, by axis, ε is 24 + 18i along a, 5.9 + 3.2i along b and 33 + 24i along c. Depending on the polarisation, it reflects 50% along a, 21% along b and 55% along c, a contrast of 34 points.", "Between 0.5 and 5 eV, a small sphere of it in water absorbs with its most prominent peak at 0.88 eV, where its cross-section for each volume is 12 μm² per μm³ and ε is −4.3 + 4.1i for the polarisation that absorbs most. By 5 eV that cross-section has risen further, to 68. The sphere's plasmon needs ε₁ near −3.5 and a small ε₂.", "From 3.31 eV to 4.99 eV, ε₁ is negative for one polarisation and positive for another, and that is the widest of several such stretches. But to count as hyperbolic it has to be larger in size than ε₂ in both, and no such range is 0.05 eV wide. Within that stretch it comes nearest at 3.72 eV, where ε is −6.7 + 14i along a, 6.9 + 9.7i along b and −6.4 + 15i along c."]}, "run_times": {"this_property": ["r²SCAN single point with independent-particle optics (6 atoms, 450 k-points, 49 empty bands): 16 min on 4 vCPUs (AMD EPYC)."]}}